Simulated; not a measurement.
{"formula": "WCoNi2", "space_group": "Cmcm", "property": "electric field gradients and quadrupole couplings", "method": {"name": "r²SCAN", "program": "our DFT code", "known_error": "In our tests on 74 crystals, none a known magnet or with a U, 83 quadrupole couplings lay typically 10% from the measured ones, but small ones can be far off, and in four salts with nearly degenerate d orbitals Fe's Mössbauer splittings were mostly 1.6 to 3 times too large."}, "notes": ["The gradients are for atoms at rest. Vzz is the tensor's principal value of largest size. A coupling is the size of eQVzz/h, for the isotope's tabulated quadrupole moment Q (Stone, IAEA, INDC(NDS)-0833, 2021).", "Spin–orbit coupling is left out, which can move the gradients at and beside W. In our tests it moved some heavy elements' by next to nothing, and Bi's in Bi₂Se₃ by over half.", "The gradient at Ni is less sure than the known error says. In our repeats of gradients over 0.3 × 10²¹ V/m² that passed our other checks, our DFT code's and VASP's sizes differed by over a quarter at 17 of 48 sites of Ni and 12 of 44 of Ir, against 4% of all others.", "We haven't compared a gradient at W with measurement, so the known error doesn't cover it.", "The gradients are those of the magnetic state, whose order, uneven filling of the orbitals or slight distortion can give a site a gradient or an asymmetry that the structure's symmetry forbids. Where it makes a site's atoms differ, the largest is given. An NQR line leaves out the hyperfine field of that order, which would split it.", "The remaining notes are on the crystal's structure and ground state.", "r²SCAN puts the magnetic metals Cr, Fe and Co too low in energy beside many of their compounds, so one that has been made can seem unstable, most of all where that element is among its competing phases.", "r²SCAN can give a metal moments that are too large, or that the real one lacks, and can choose the wrong order."], "caution": "Some of these results are doubtful; see the notes after them.", "values": {"sites": {"W": {"Vzz_1e21_V_per_m2": -8.02, "asymmetry": 0.22}, "Co": {"Vzz_1e21_V_per_m2": 2.32, "asymmetry": 0.72, "Vzz_axis": "along a (towards a neighbouring W)", "isotope": "59Co", "quadrupole_coupling_size_MHz": 23.6, "highest_NQR_line_MHz": 4.77}, "Ni": {"Vzz_1e21_V_per_m2": -2.07, "asymmetry": 0.75, "isotope": "61Ni", "quadrupole_coupling_size_MHz": 8.1, "highest_NQR_line_MHz": 4.42}}}, "structure": {"cell": {"a": 4.99, "b": 8.869, "c": 4.178}, "sites": [["W", "4c", 0, 0.1742, 0.25], ["Co", "4c", 0, 0.6691, 0.25], ["Ni", "8g", 0.2484, 0.4225, 0.25]], "relaxed_in": "r²SCAN", "starting_structure": "a calculated one from the Alexandria database"}, "ground_state": {"method": "r²SCAN", "program": "our DFT code", "energy_above_hull_meV_per_atom": 73, "magnetic_order": "antiferromagnetic"}, "notes_on_the_results": {"notes": ["By Löwdin's projections, Co's d orbitals hold 7.84 electrons, and dxy + dx²−y² − (dxz + dyz)/2 − dz² is +0.07, with z along the axis of Vzz. These counts move charge from anions to cations, so they compare only between sites with like neighbours, and to about 0.03 electron. A positive imbalance makes Vzz more positive, but uneven p orbitals, which aren't counted, often outweigh it.", "At W and Ni, a coarser mesh of k-points may change the gradient by up to a quarter, or by 0.04 × 10²¹ V/m² where it is small."]}, "run_times": {"this_property": ["Our DFT code, r²SCAN single point with electric field gradients, 2 runs (16 atoms, spin-polarised): 45 s (448 k-points) and 80 s (990 k-points) on 16 vCPUs (AMD EPYC).", "Our DFT code, r²SCAN single point (16 atoms, 448 k-points, spin-polarised): 53 s on 16 vCPUs (AMD EPYC).", "Together these used 47 vCPU-minutes."]}}